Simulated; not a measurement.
{"formula": "LiSc3Pa3S8", "space_group": "R-3m", "property": "electric field gradients and quadrupole couplings", "method": {"name": "r²SCAN", "program": "dft", "known_error": "In our tests on 74 crystals, none a known magnet or with a U, 83 quadrupole couplings lay typically 10% from the measured ones, but small ones can be far off, and in four salts with nearly degenerate d orbitals Fe's Mössbauer splittings were mostly 1.6 to 3 times too large."}, "notes": ["The gradients are for atoms at rest. Vzz is the tensor's principal value of largest size. A coupling is the size of eQVzz/h, for the isotope's tabulated quadrupole moment Q (Stone, IAEA, INDC(NDS)-0833, 2021). A site's number counts its element's sites in the structure's order.", "Spin–orbit coupling is left out, which can move the gradients at and beside Pa. In our tests it moved some heavy elements' by next to nothing, and Bi's in Bi₂Se₃ by over half.", "The gradients are those of the magnetic state, whose order, uneven filling of the orbitals or slight distortion can give a site a gradient or an asymmetry that the structure's symmetry forbids. Where it makes a site's atoms differ, the largest is given. An NQR line leaves out the hyperfine field of that order, which would split it.", "The remaining notes are on the crystal's structure and ground state.", "Few compounds of Pa have been made, so a missing competing phase is likelier than usual.", "A partly filled 5f shell has several states in r²SCAN, and a calculation can end in one that is up to 0.1 eV per atom above the lowest, with another gap and another ranking of the magnetic orders. In our tests, r²SCAN's volumes for metals with moments on uranium, plutonium or americium ran from 6% too small to 15% too large.", "The ground state's moments on protactinium are the spins alone, without the orbital moments that spin–orbit coupling brings. The real moments on protactinium, and their order, may be quite different, and in many such metals they vanish.", "DFT can miss strong correlation in the 5f bands of protactinium, so the real states at the Fermi level may be quite different.", "r²SCAN can give a metal moments that are too large, or that the real one lacks, and can choose the wrong order."], "caution": "Some of these results are doubtful; see the notes after them.", "structure": {"cell": {"a": 7.476, "c": 19.052}, "sites": [["Li", "3a", 0, 0, 0], ["Sc", "9e", 0.5, 0, 0], ["Pa", "9d", 0.5, 0, 0.5], ["S", "6c", 0, 0, 0.2578], ["S", "18h", 0.1644, 0.8356, 0.5889]], "relaxed_in": "r²SCAN", "starting_structure": "a calculated one from the Alexandria database"}, "values": {"sites": {"Li": {"Vzz_1e21_V_per_m2": 0.0}, "Sc": {"Vzz_1e21_V_per_m2": -0.45, "asymmetry": 0.5, "Vzz_axis": "towards a neighbouring S", "isotope": "45Sc", "quadrupole_coupling_size_MHz": 2.41, "highest_NQR_line_MHz": 0.503}, "Pa": {"Vzz_1e21_V_per_m2": null}, "S1": {"Vzz_1e21_V_per_m2": -0.4, "asymmetry": 0.0, "isotope": "33S", "quadrupole_coupling_size_MHz": 0.672, "highest_NQR_line_MHz": 0.336}, "S2": {"Vzz_1e21_V_per_m2": -1.37, "asymmetry": 0.2, "isotope": "33S", "quadrupole_coupling_size_MHz": 2.31, "highest_NQR_line_MHz": 1.16}}}, "ground_state": {"method": "r²SCAN", "program": "dft", "energy_above_hull_meV_per_atom": 34, "magnetic_order": "ferromagnetic"}, "notes_on_the_results": {"notes": ["In 10²¹ V/m², Vzz comes out as −12.6 (asymmetry 0.75) at Pa. That isn't given as a value, since the f shell may be partly filled, and this calculation can't be relied on for which of its orbitals are filled.", "At Li, Vzz is under 0.005 in size, and is counted as zero.", "At S1 and S2, a coarser mesh of k-points may change the gradient by up to a quarter, or by 0.04 × 10²¹ V/m² where it is small."]}, "run_times": {"this_property": ["r²SCAN single point with electric field gradients, 2 runs (15 atoms, spin-polarised): 25 s (7×7×7 k-mesh) and 36 s (9×9×9 k-mesh) on 16 vCPUs (AMD EPYC)."]}}